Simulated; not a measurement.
{"formula": "AlSeBr7", "space_group": "Pc", "property": "orbital make-up of the electronic states", "method": {"name": "r²SCAN+rVV10, with Löwdin's projections of the states", "program": "our DFT code", "known_error": "In our tests on 61 crystals, our DFT code and VASP agreed within 0.05 eV on a centre and 1 point on a share nine times in ten, but another choice of orbitals often changes a share by 10 to 60% of itself, and typically moves a centre by 0.1 eV, or by 0.3 for an early metal's d and 0.7 for a metal's p."}, "notes": ["Our DFT code projects the states on free atoms' orbitals, made orthogonal by Löwdin's method, and our own script averages over energy, so counts and shares are approximate.", "A shell's centre is the mean energy of the middle 80% of its filled states, over all its element's atoms, and its marks are the means around their 10% and 90% points. Its count includes its share of the bonds, so a formally empty shell has one too.", "Energies are from the valence-band top, and states are counted down to −17 eV. A shell may have gaps between its marks, so its centre is a mean and needn't be a level. Weight in a distant band can pull a mark far out, and the centre too.", "The shares of the highest filled and the lowest empty state are means over any states that are degenerate with them. Those within 0.3 eV can differ, since a flatter band nearby can outweigh that state.", "The rest of the states lies in shells that aren't named, such as most elements' outer s, or in no orbital, as between the atoms.", "These states are calculated without spin–orbit coupling, which would split Br 4p and Se 4p.", "The remaining notes are on the crystal's structure and ground state.", "In a crystal of molecules, the gap in r²SCAN+rVV10 was typically 35 to 45% narrower than by G₀W₀ in our tests."], "values": {"filled_shells": {"Al 3p": {"electrons_per_atom": 1.6, "centre_eV": null, "lower_mark_eV": null, "upper_mark_eV": -1.5}, "Se 4p": {"electrons_per_atom": 3.3, "centre_eV": null, "lower_mark_eV": null, "upper_mark_eV": -2.7}, "Br 4p": {"electrons_per_atom": 5.2, "centre_eV": -1.41, "lower_mark_eV": -4.0, "upper_mark_eV": -0.3}}, "shares_within_0.3_eV_of_the_valence_band_top_percent": {"Br 4p": 97, "Se 4p": 2, "the rest": 1}, "shares_within_0.3_eV_of_the_conduction_band_bottom_percent": {"Br 4p": 55, "Se 4p": 36, "Al 3p": 1, "the rest": 9}, "shares_of_the_highest_filled_state_percent": {"Br 4p": 98, "Se 4p": 1, "the rest": 1}, "shares_of_the_lowest_empty_state_percent": {"Br 4p": 53, "Se 4p": 37, "Al 3p": 1, "the rest": 9}}, "structure": {"cell": {"a": 6.518, "b": 6.451, "c": 14.577, "beta": 100.82}, "sites": [["Al", "2a", 0, 0.0077, 0], ["Se", "2a", 0.2798, 0.4243, 0.1636], ["Br", "2a", 0.1295, 0.3717, 0.7658], ["Br", "2a", 0.3354, 0.125, 1.0008], ["Br", "2a", 0.4755, 0.1948, 0.271], ["Br", "2a", 0.5508, 0.3637, 0.6339], ["Br", "2a", 0.7816, 0.15, 0.8721], ["Br", "2a", 0.904, 0.1239, 0.1368], ["Br", "2a", 0.9749, 0.348, 0.4909]], "relaxed_in": "r²SCAN+rVV10", "starting_structure": "a measured one from the Crystallography Open Database"}, "ground_state": {"method": "r²SCAN+rVV10", "program": "our DFT code", "energy_above_hull_meV_per_atom": 0, "magnetic_order": "none"}, "notes_on_the_results": {"notes": ["Part of Al 3p lies far down, among the s bands, which pull its lower mark down to −13.6 eV, and can pull its centre too, which comes out at −6.43 eV, so neither is given as a value.", "Part of Se 4p lies far down, among the s bands, which pull its lower mark down to −11.1 eV, and can pull its centre too, which comes out at −5.01 eV, so neither is given as a value."]}, "run_times": {"this_property": ["Our DFT code, r²SCAN+rVV10 single point with density of states (18 atoms, 48 k-points, 324-point k-mesh for the density of states): 74 s on 16 vCPUs (AMD EPYC)."]}}